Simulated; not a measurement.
{"formula": "MgRh2Bi2", "space_group": "Pmmn", "property": "orbital make-up of the electronic states", "method": {"name": "r²SCAN, with Löwdin's projections of the states", "program": "our DFT code", "known_error": "In our tests on 61 crystals, our DFT code and VASP agreed within 0.05 eV on a centre and 1 point on a share nine times in ten, but another choice of orbitals often changes a share by 10 to 60% of itself, and typically moves a centre by 0.1 eV, or by 0.3 for an early metal's d and 0.7 for a metal's p."}, "notes": ["Our DFT code projects the states on free atoms' orbitals, made orthogonal by Löwdin's method, and our own script averages over energy, so counts and shares are approximate.", "A shell's centre is the mean energy of the middle 80% of its filled states, over all its element's atoms, and its marks are the means around their 10% and 90% points. Its count includes its share of the bonds, so a formally empty shell has one too.", "Energies are from the Fermi level, and states are counted down to −12 eV, or −17 for Bi 6s and Bi 6p. A shell may have gaps between its marks, so its centre is a mean and needn't be a level. Weight in a distant band can pull a mark far out, and the centre too.", "Densities of states are of both spins, and are converged to about 5%, except beside narrow peaks and in dips. Those at the Fermi level are averaged over about 0.1 eV, so beside a steep edge they take in its tail.", "The rest of the states lies in shells that aren't named, such as most elements' outer s, or in no orbital, as between the atoms. Most metals' empty p shells aren't projected on, so their neighbours' counts and shares take in part of that weight.", "These states are calculated without spin–orbit coupling, which would split Bi 6p.", "The remaining notes are on the crystal's structure and ground state.", "The magnetic orders were compared without spin–orbit coupling, which is strong on Rh, and can change which is lowest."], "caution": "The crystal's structure or ground state is in some doubt; see the notes after the results.", "values": {"filled_shells": {"Rh 4d": {"electrons_per_atom": 8.6, "centre_eV": -2.43, "lower_mark_eV": -4.3, "upper_mark_eV": -1.1}, "Bi 6s": {"electrons_per_atom": 1.8, "centre_eV": -11.52, "lower_mark_eV": -12.8, "upper_mark_eV": -5.7}, "Bi 6p": {"electrons_per_atom": 3.3, "centre_eV": -3.87, "lower_mark_eV": -6.1, "upper_mark_eV": -1.0}}, "states_at_the_fermi_level_per_eV_per_atom": 0.45, "mean_states_per_eV_per_atom_in_ranges_from_the_fermi_level": {"−1.5 to 0 eV": 0.59, "−0.3 to 0 eV": 0.49, "0 to 0.3 eV": 0.54, "0 to 1.5 eV": 0.46}, "shares_at_the_fermi_level_percent": {"Rh 4d": 51, "Bi 6p": 31, "Bi 6s": 5, "the rest": 12}, "states_at_the_fermi_level_per_eV_per_atom_of_its_element": {"Rh 4d": 0.58, "Bi 6s": 0.058, "Bi 6p": 0.36}}, "structure": {"origin_choice": 2, "cell": {"a": 4.531, "b": 4.666, "c": 9.78}, "sites": [["Mg", "2a", 0.25, 0.25, 0.1652], ["Rh", "2b", 0.25, 0.75, 0.0037], ["Rh", "2b", 0.25, 0.75, 0.3286], ["Bi", "2a", 0.25, 0.25, 0.484], ["Bi", "2a", 0.25, 0.25, 0.8335]], "relaxed_in": "r²SCAN", "starting_structure": "a calculated one from the Alexandria database"}, "ground_state": {"method": "r²SCAN", "program": "our DFT code", "energy_above_hull_meV_per_atom": 92, "magnetic_order": "ferromagnetic", "kind_of_order_is_decided_in_this_method": false}, "notes_on_the_results": {"notes": ["Within 1.5 eV of the Fermi level the density of states, per eV and atom and averaged over about 0.1 eV, is highest (1.11) at the lower end of that range. Within 1.5 eV of the Fermi level it is lowest (0.32) at +1.30 eV.", "The remaining notes are on the crystal's structure and ground state.", "The magnetic order is undecided, since the lowest states are too close to rank with confidence. DFT often gives a metal weak moments that the real one lacks, so this one's may not be real."]}, "run_times": {"this_property": ["Our DFT code, r²SCAN single point with density of states (10 atoms, 256 k-points, 1,470-point k-mesh for the density of states, spin-polarised): 64 s on 16 vCPUs (AMD EPYC)."]}}